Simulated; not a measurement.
{"material": "amorphous Zr₂Al₂O₇", "defect": "interstitial H", "method": "These results are calculated by density functional theory, in the hybrid HSE06 unless a key names another functional. The film is modelled by 6 periodic cells, with no surface, which were chosen from 8 for a low energy and a wide gap. First the learned potential PET-MAD-S 1.6 quenched them from the melt at about 60 K/ps, with springs to keep hot anions from pairing. r²SCAN then aged each by keeping whichever of over 100 local disturbances lowered it, and r²SCAN+rVV10 relaxed it to zero stress. Plain r²SCAN then relaxed its atoms once more. Each site is a random hollow of a cell. The film only relaxes about the defect, and isn't melted or annealed with it, so an impurity that was there during growth may be bonded otherwise. The search can move the defect by a bond or more, and to another place at each charge. Our plane-wave PAW DFT code relaxed each charge at fixed volume and spin, first in r²SCAN (500 eV) from distorted starts and from the neighbouring charges' structures, and then in HSE06 (450 eV) from the best of those, at Γ. Spin–orbit coupling and zero-point motion are left out. Charged cells have Kumagai and Oba's correction, and vertical levels that of Gake et al., both in our own code, with the film's dielectric constants from perturbation theory in r²SCAN, at Γ in one to three of its cells.", "known_error": "In our tests, mostly on vacancies, H and main-group guests in oxides and nitrides, a site's thermodynamic level in HSE06 moved by 0.05 eV in VASP at the same structures (root mean square), by 0.2 in a cell four times as large, and by 0.2 with 60% more starts, which moved a mean of six sites by 0.1. Most hardly moved, and a few by 1 eV or more. Those starts moved HSE06's vertical levels by 0.4 eV, and formation energies in both HSE06 and r²SCAN by 0.2, apart from two sites in Si₃N₄. Where we compared them, HSE06's gaps of such cells lay from about 1.5 eV under measured ones (SiO₂ and AlN) to about 1 over (Nb₂O₅), so whether a level near an edge is in a real film's gap isn't settled.", "check_against_measurements": "In HSE06, eleven vertical levels in amorphous oxides were 0.9 eV from measured absorption, photoemission and detrapping energies (root mean square), which misses our bar of 0.6, though an absorption also has the attraction that these leave out. The error in a change was 1.2 eV, against 2.1 for predicting none. HSE06's thermodynamic levels in two silicate glasses failed against redox potentials in melts: under 80% of pairs were in order, and changes were worse than predicting none. A melt compensates each charge and these cells don't, and the errors follow the defect's charge, by about 1 eV for each unit.", "definitions": "A level is the Fermi level at which two relaxed charges are equal in energy, whatever barrier lies between them. A vertical level keeps the atoms of its first charge, and has no attraction between electron and hole. Each method's edges are its own highest filled and lowest empty levels of the same cell with nothing added. They can be tail states, and they and the film's own traps can lie on the miscoordinated atoms that a fast quench leaves. U is the level at which a charge gains an electron less that at which it loses one. It is given only at sites where every carrier is on or beside the defect, so its mean needn't be the difference of the mean levels. A carrier counts as spread if under about half of it lies in a sphere of 15 atoms' volume. So small a cell can't hold a shallow, hydrogen-like state. A state with no unpaired electron is spin-restricted. Each method has its own state of each charge, which is the lowest that it found, except that one with a spread carrier has to be 0.7 eV lower to count, and one with a carrier trapped elsewhere 0.5 eV. Charges that weren't tried can be lower, as the film itself can trap further carriers. A bond is any contact within 0.45 Å of the covalent radii's sum that no third atom bridges at over 80°. Formation energies have the Fermi level at the method's own valence edge, and exchange atoms with H₂ molecules. They leave out what the glass itself gained, where undoing the defect shows a gain. An atom's spin or share is that in its Voronoi cell.", "charges_tried": ["+1", "0", "−1"], "site": "2 of 6", "place_angstrom": [0.29, 3.5, 9.25], "the_host_cells_atoms_by_number_of_bonds_in_r2scan": {"Al": {"4": 7, "5": 10, "6": 3}, "O": {"2": 1, "3": 44, "4": 24, "5": 1}, "Zr": {"5": 1, "6": 4, "7": 10, "8": 5}}, "structure_before_relaxing_made_from_the_r2scan_host": {"lattice_angstrom": [[10.906, -0.056, -0.169], [-0.057, 10.584, 0.031], [-0.17, 0.031, 10.558]], "positions_angstrom": {"Al1": [3.55, 3.93, 9.39], "Al2": [6.1, 5.06, 1.66], "Al3": [6.37, 8.73, 8.16], "Al4": [2.34, 6.41, 5.36], "Al5": [7.37, 2.56, -0.12], "Al6": [3.26, 8.27, 7.89], "Al7": [9.19, 10.02, 7.3], "Al8": [7.34, 7.09, 10.39], "Al9": [6.21, 3.18, 7.43], "Al10": [3.85, 9.82, 2.45], "Al11": [1.69, 1.82, 9.35], "Al12": [5.55, 7.2, 3.31], "Al13": [10.15, 10.46, 10.35], "Al14": [8.52, 5.2, 7.94], "Al15": [10.39, 1.71, 5.35], "Al16": [9.75, 10.48, 2.83], "Al17": [2.32, 9.44, 0.17], "Al18": [3.51, 9.02, 5.2], "Al19": [0.51, 7.87, 9.12], "Al20": [1.7, 11.08, 6.83], "O21": [8.63, 7.05, 11.61], "O22": [9.28, 9.27, 5.56], "O23": [7.06, 4.76, 7.01], "O24": [3.32, 0.02, 4.25], "O25": [10.43, 8.75, 7.73], "O26": [4.67, 5.93, 2.3], "O27": [8.99, 6.41, 6.73], "O28": [6.18, 1.02, -0.25], "O29": [7.41, 1.8, 1.68], "O30": [6.36, 7.21, 7.3], "O31": [5.49, 0.22, 2.3], "O32": [6.04, 6.27, 0.26], "O33": [1.94, 3.55, 8.69], "O34": [9.99, 4.17, 8.03], "O35": [9.24, 3.93, 2.27], "O36": [2.39, 9.46, 6.8], "O37": [4.09, 9.04, 0.71], "O38": [6.7, 1.2, 4.71], "O39": [6.93, 7.88, 4.49], "O40": [4.21, 8.38, 3.57], "O41": [0.64, 4.02, 0.69], "O42": [9.15, 10.62, 1.08], "O43": [0.5, 9.16, -0.08], "O44": [4.7, 9.33, 8.39], "O45": [0.96, 0.86, 5.25], "O46": [6.14, 3.69, 0.49], "O47": [4.06, 6.75, 8.67], "O48": [0.84, 3.34, 3.15], "O49": [7.54, 2.78, 8.6], "O50": [1.65, 8.02, 4.74], "O51": [10.92, 3.38, 5.59], "O52": [9.26, 1.2, 6.61], "O53": [9.32, 6.59, 4.29], "O54": [0.67, 1.4, 7.9], "O55": [0.88, 6.72, 7.64], "O56": [3.35, 5.02, 0.09], "O57": [2.49, 0.24, 9.57], "O58": [-0.05, 6.53, 10.08], "O59": [3.41, 3.38, 2.35], "O60": [6.54, 8.3, 1.95], "O61": [11.32, 0.77, 2.28], "O62": [11.07, 1.51, 10.19], "O63": [7.11, 5.95, 2.95], "O64": [2.27, 8.2, 9.41], "O65": [4.89, 4.11, 8.3], "O66": [5.38, 5.88, 4.95], "O67": [2.07, 9.42, 2.02], "O68": [2.35, 6.92, 1.37], "O69": [2.64, 5.55, 3.83], "O70": [3.66, 2.33, 10.12], "O71": [8.97, 2.99, 10.47], "O72": [9.2, 0.17, 8.93], "O73": [9.46, 1.5, 3.8], "O74": [3.62, 7.45, 6.23], "O75": [7.02, 8.71, 9.83], "O76": [3.27, 2.56, 4.76], "O77": [5.43, 3.31, 5.74], "O78": [3.28, 1.29, 7.22], "O79": [8.42, 4.11, 4.71], "O80": [0.2, 5.95, 2.46], "O81": [8.19, 5.76, 9.53], "O82": [10.3, 8.76, 2.85], "O83": [5.84, 3.52, 2.98], "O84": [8.05, 9.89, 3.18], "O85": [5.15, 9.82, 5.7], "O86": [5.7, 1.45, 7.48], "O87": [7.44, 9.72, 7.21], "O88": [2.92, 5.02, 6.4], "O89": [0.59, 5.84, 5.43], "O90": [3.26, 0.96, 1.84], "Zr91": [4.24, 4.26, 4.19], "Zr92": [4.08, 6.97, 0.2], "Zr93": [8.42, 7.77, 2.87], "Zr94": [4.92, 5.83, 7.11], "Zr95": [7.63, 2.58, 3.56], "Zr96": [2.12, 1.52, 3.42], "Zr97": [1.18, 7.86, 2.78], "Zr98": [10.49, 2.47, 1.46], "Zr99": [7.51, 5.91, 5.24], "Zr100": [4.69, 1.32, 5.65], "Zr101": [6.97, 10.15, 1.22], "Zr102": [7.13, 9.82, 5.18], "Zr103": [10.48, 7.59, 5.98], "Zr104": [9.57, 2.16, 8.51], "Zr105": [4.47, 0.68, 8.89], "Zr106": [0.96, 4.65, 7.22], "Zr107": [4.93, 2.12, 1.46], "Zr108": [10.36, 4.63, 3.93], "Zr109": [2.13, 4.92, 1.82], "Zr110": [9.77, 5.38, 10.95], "H111": [0.29, 3.5, 9.25]}}, "gap_in_hse06_ev": 5.45, "gap_in_r2scan_ev": 4.21, "levels": [{"charges": "+1/0", "above_valence_edge_in_hse06_ev": 4.6, "below_conduction_edge_in_hse06_ev": 0.85, "above_valence_edge_in_r2scan_ev": 3.72, "notes_on_hse06": ["Here a carrier lies mainly on the film's atoms beyond the defect's first neighbours at charge 0, in a trap that the film has anyway or that the defect made."]}, {"charges": "0/−1", "above_valence_edge_in_hse06_ev": 2.97, "below_conduction_edge_in_hse06_ev": 2.48, "above_valence_edge_in_r2scan_ev": 2.23, "notes_on_hse06": ["Here a carrier lies mainly on the film's atoms beyond the defect's first neighbours at charge 0, in a trap that the film has anyway or that the defect made."]}, {"charges": "+1/−1", "above_valence_edge_in_hse06_ev": 3.78, "below_conduction_edge_in_hse06_ev": 1.66, "above_valence_edge_in_r2scan_ev": 2.97}], "vertical_levels": [{"from_charge": "−1", "to_charge": "0", "above_valence_edge_in_hse06_ev": 0.04, "below_conduction_edge_in_hse06_ev": 5.4}], "states_in_hse06": [{"charge": "+1", "unpaired_electrons": 0, "carriers": "on or beside the defect", "lowest_of_the_charges_tried_at_fermi_levels": "below 3.78 eV", "formation_energy_in_hse06_ev": -3.07, "formation_energy_in_r2scan_ev": -2.19, "correction_included_in_hse06_ev": 0.12, "bonds_of_the_added_H": "O at 0.98 Å", "unpaired_electrons_tried_in_either_method": [0], "starts": {"HSE06": 1, "r²SCAN": 24}, "largest_force_ev_per_angstrom": 0.035, "relaxed_positions_of_atoms_that_moved_over_0.15_angstrom": {"O30": [6.34, 7.22, 7.46], "O33": [1.85, 3.57, 8.81], "O35": [9.35, 4.0, 2.17], "Zr109": [2.24, 4.97, 1.91], "H111": [0.9, 4.02, 10.24]}}, {"charge": "0", "unpaired_electrons": 1, "carriers": "some trapped elsewhere in the film", "formation_energy_in_hse06_ev": 1.53, "formation_energy_in_r2scan_ev": 1.53, "bonds_of_the_added_H": "O at 0.98 Å", "atoms_with_most_spin": [{"atom": "Zr101", "spin": 0.43, "from_the_added_atom_angstrom": 7.2, "bonds": "O at 2.08, O at 2.09, O at 2.20, O at 2.30, O at 2.31, O at 2.40, O at 2.49 Å"}, {"atom": "Zr93", "spin": 0.24, "from_the_added_atom_angstrom": 7.2, "bonds": "O at 2.02, O at 2.09, O at 2.14, O at 2.18, O at 2.18, O at 2.23, O at 2.24 Å"}], "other_minima": [{"uncorrected_energy_over_this_in_hse06_ev": 0.6, "unpaired_electrons": 1, "carriers": "on or beside the defect"}, {"uncorrected_energy_over_this_in_hse06_ev": 0.66, "unpaired_electrons": 1, "carriers": "on or beside the defect"}], "unpaired_electrons_tried_in_either_method": [1], "starts": {"HSE06": 3, "r²SCAN": 25}, "largest_force_ev_per_angstrom": 0.012, "relaxed_positions_of_atoms_that_moved_over_0.15_angstrom": {"Al1": [4.39, 3.97, 9.88], "O21": [8.55, 6.84, 11.63], "O33": [1.74, 3.63, 8.86], "O42": [9.22, 10.8, 1.11], "O46": [6.0, 3.64, 0.4], "Zr107": [4.95, 1.97, 1.53], "H111": [2.02, 4.26, 9.56]}}, {"charge": "−1", "unpaired_electrons": 0, "lowest_of_the_charges_tried_at_fermi_levels": "above 3.78 eV", "formation_energy_in_hse06_ev": 4.49, "formation_energy_in_r2scan_ev": 3.76, "correction_included_in_hse06_ev": 0.08, "bonds_of_the_added_H": "Zr at 1.89, Zr at 1.91 Å", "unpaired_electrons_tried_in_either_method": [0], "starts": {"HSE06": 1, "r²SCAN": 18}, "largest_force_ev_per_angstrom": 0.016, "relaxed_positions_of_atoms_that_moved_over_0.15_angstrom": {"Al2": [6.02, 5.18, 1.61], "Al4": [2.13, 6.29, 5.46], "Al6": [2.81, 7.98, 7.73], "Al8": [7.25, 7.27, 10.62], "Al11": [1.43, 1.58, 9.0], "Al12": [5.48, 6.99, 3.52], "Al13": [10.08, 10.55, 10.24], "Al14": [8.37, 5.44, 7.97], "Al17": [2.32, 9.57, 0.25], "Al18": [3.76, 8.99, 5.22], "Al19": [0.46, 8.04, 9.14], "Al20": [1.8, 10.88, 6.59], "O22": [9.43, 9.38, 5.52], "O25": [10.17, 8.65, 7.83], "O26": [4.59, 5.73, 2.49], "O27": [8.84, 6.54, 6.69], "O30": [6.22, 7.25, 7.44], "O32": [5.86, 6.4, 0.28], "O33": [2.03, 3.26, 8.69], "O34": [9.84, 4.4, 8.05], "O36": [2.57, 9.35, 6.6], "O44": [4.8, 9.44, 8.53], "O45": [1.0, 0.79, 5.1], "O46": [6.22, 3.78, 0.61], "O47": [3.8, 6.74, 8.58], "O49": [7.43, 2.93, 8.65], "O50": [1.29, 7.79, 4.76], "O51": [10.99, 3.24, 5.45], "O54": [0.68, 0.52, 7.78], "O55": [1.16, 7.2, 7.51], "O57": [2.54, 0.42, 9.73], "O60": [6.85, 8.29, 1.64], "O62": [10.95, 1.59, 9.99], "O64": [2.24, 8.34, 9.46], "O69": [2.5, 5.44, 3.92], "O70": [4.05, 2.38, 10.22], "O72": [9.06, 0.31, 8.9], "O74": [3.57, 7.31, 6.08], "O75": [7.16, 8.82, 9.8], "O81": [8.06, 5.93, 9.59], "O83": [5.8, 3.34, 3.12], "O88": [2.74, 4.94, 6.52], "O89": [0.38, 5.7, 5.72], "Zr92": [3.9, 7.04, 0.04], "Zr101": [7.08, 10.22, 1.1], "Zr104": [9.38, 2.32, 8.47], "Zr106": [0.86, 4.29, 7.22], "H111": [0.16, 2.62, 7.79]}}]}